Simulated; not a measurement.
{"formula": "YRh6Sb4", "space_group": "P-6m2", "property": "plasma frequency and Fermi velocity", "method": {"name": "r²SCAN", "program": "The DFT code and BoltzTraP2 26.3.1", "known_error": "In our tests on 28 metals, its plasma frequencies missed the measured ones by 13% in the median and were mostly too high, most of all in the magnets Fe and FeSn, at 1.7 and 2.6 times the measured."}, "notes": ["BoltzTraP2 interpolated the bands from 3762 irreducible k-points. The sums over the Fermi surface are at 300 K, without spin–orbit coupling. The plasma frequency is Drude's, unscreened. All electrons are taken to have one mean free path λ, which isn't calculated. Correlations that make electrons heavier are left out."], "structure": {"cell": {"a": 7.591, "c": 3.982}, "sites": [["Y", "1a", 0, 0, 0], ["Rh", "3j", 0.5346, 0.4654, 0], ["Rh", "3k", 0.1986, 0.8014, 0.5], ["Sb", "1c", "1/3", "2/3", 0], ["Sb", "3k", 0.8098, 0.1902, 0.5]], "relaxed_in": "r²SCAN", "starting_structure": "a calculated one, made by putting other elements into a structure from the Materials Project or the Crystallography Open Database and relaxing it with the learned potential PET-OMat"}, "values": {"plasma_frequency_eV": 2.39, "rms_fermi_velocity_1e5_m_per_s": 2.82, "resistivity_times_mean_free_path_1e-16_ohm_m2": 27.3, "lowest_plasma_frequency_eV": 2.2, "highest_plasma_frequency_eV": 2.73, "resistivity_times_mean_free_path_along_best_axis_1e-16_ohm_m2": 22.6, "resistivity_times_mean_free_path_along_worst_axis_1e-16_ohm_m2": 30.5}, "ground_state": {"method": "r²SCAN", "program": "dft", "energy_above_hull_meV_per_atom": 0, "magnetic_order": "none"}, "notes_on_the_results": {"notes": ["The plasma frequency is 2.20 eV in the ab plane and 2.73 along c, with a root mean square of 2.39. On their own k-mesh, these sums have 0.50 states per eV and atom at the Fermi level.", "The resistivity times λ is 30.5 × 10⁻¹⁶ Ω m² in the ab plane and 22.6 along c, with a harmonic mean of 27.3."]}, "run_times": {"this_property": ["r²SCAN single point with band energies (11 atoms, 270 k-points, bands at 49 k-points): 36 s on 4 vCPUs (AMD EPYC).", "r²SCAN single point with band energies, 14 runs (11 atoms, 270 k-points): from 13 s (bands at 108 k-points) to 54 s (bands at 732 k-points) on 16 vCPUs (AMD EPYC), summing to 8.6 min.", "BoltzTraP2, band interpolation and Boltzmann transport, 5 runs (11 atoms, 5 bands): from 3 s (49 irreducible k-points) to 18 s (1,464 irreducible k-points) on 4 vCPUs (AMD EPYC), summing to 31 s.", "BoltzTraP2, band interpolation and Boltzmann transport (11 atoms, 5 bands, 3,762 irreducible k-points): 90 s on 32 vCPUs (AMD EPYC).", "Together these used 3.2 vCPU-hours."]}}